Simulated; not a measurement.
{"formula": "SrSn3O4", "space_group": "P-62c", "property": "Mössbauer parameters", "of": {"nucleus": "119Sn"}, "method": {"name": "r²SCAN", "program": "dft", "known_error": "In our tests its isomer shifts missed 27 measured ones by 0.12 mm/s on average, and its splittings were typically a quarter off, and too large for tin(II)."}, "notes": ["The parameters are for atoms at rest. Velocities are for the γ ray of 23.87 keV. The splitting has the sign of eQVzz, for the excited level's tabulated quadrupole moment Q of −132 mb (Stone, IAEA, INDC(NDS)-0833, 2021).", "The isomer shift is against CaSnO₃ or SnO₂, from the density at the nucleus by a straight line that is fitted to the measured shifts of 27 sites. How well it ranks similar crystals hasn't been tested.", "Spin–orbit coupling is left out, which can move the gradients at and beside Sn. In our tests it moved some heavy elements' by next to nothing, and Bi's in Bi₂Se₃ by over half.", "The remaining notes are on the crystal's structure and ground state.", "The gap in r²SCAN is typically 20 to 30% too narrow, by our tests."], "values": {"sites": {"Sn": {"isomer_shift_mm_per_s": 2.43, "quadrupole_splitting_mm_per_s": 2.43, "Vzz_1e21_V_per_m2": -28.6, "asymmetry": 0.4, "Vzz_axis": "at right angles to c"}}}, "structure": {"cell": {"a": 7.501, "c": 5.97}, "sites": [["Sr", "2c", "1/3", "2/3", 0.25], ["Sn", "6h", 0.3423, 0.1632, 0.25], ["O", "2d", "2/3", "1/3", 0.25], ["O", "6g", 0.3898, 0, 0]], "relaxed_in": "r²SCAN", "starting_structure": "a calculated one, made by putting other elements into a structure from the Materials Project or the Crystallography Open Database and relaxing it with the learned potential PET-OMat"}, "ground_state": {"method": "r²SCAN", "program": "dft", "energy_above_hull_meV_per_atom": 72, "magnetic_order": "none"}, "notes_on_the_results": {"notes": ["By Löwdin's projections, Sn's valence shell holds 1.46 s and 1.64 p electrons, of which the p orbital along the axis of Vzz holds 0.76 electrons, and the two across it 0.44 each on average. These counts move charge from anions to cations, so they compare only between sites with like neighbours, and to about 0.03 electron. In our tests such counts followed large changes of a gradient, but not always those of about 10%. In a few test crystals an s electron was worth about +3.6 mm/s of shift, and a p electron −0.4."]}, "run_times": {"this_property": ["r²SCAN single point with electric field gradients (16 atoms, 175 k-points): 14 s on 4 vCPUs (AMD EPYC).", "r²SCAN single point (16 atoms, 175 k-points): 19 s on 4 vCPUs (AMD EPYC).", "Together these used 2.2 vCPU-minutes."]}}